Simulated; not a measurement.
{"formula": "La2Pt3Ga2", "space_group": "Cmcm", "property": "relaxed structure and formation energy", "method": {"name": "r²SCAN", "program": "our DFT code", "known_error": "On alloys and other crystals with few anions or none in our tests, it missed measured formation enthalpies by 0.05 eV per atom and volumes by 1.5% on average. Its competing phases and elements may have used any of our builds. Put on one zero, their energies agreed within 0.13 meV per atom in nine of ten, but about one magnetic run in fifty ended in another state."}, "notes": ["A learned potential took the relaxation's first steps, and DFT finished it. No distortion of lower symmetry was looked for, except any that an order of spins or orbitals brings, so the crystal may be unstable against one.", "The values with spin–orbit coupling rest on a further run, with no atom moved. All the others leave it out. In our tests on six compounds, our DFT code and VASP differed by 0.01 eV per atom on average in the coupling's effect on the formation energy.", "The hull is built from a list of measured and predicted phases of these elements, in the same method. Most of those were relaxed by a learned potential and then loosely by DFT, which in a few left the potential's cell as it was.", "In our tests the cohesive energies of 22 transition metals missed by 0.4 eV per atom on average, and a compound carries its elements' errors in proportion.", "The states at the Fermi level are averaged over about 0.1 eV.", "A label such as La1 counts that element's sites, in the structure's order.", "The formation energy is relative to double hcp La, fcc Pt and α-Ga.", "Our list of phases has no other structure of this formula, so none was compared."], "structure": {"cell": {"a": 4.14, "b": 19.302, "c": 7.447}, "sites": [["La", "4c", 0, 0.0619, 0.25], ["La", "4c", 0, 0.8535, 0.25], ["Pt", "4c", 0, 0.2281, 0.25], ["Pt", "8f", 0, 0.4321, 0.0339], ["Ga", "8f", 0, 0.3031, 0.5559]], "relaxed_in": "r²SCAN", "before_relaxation": {"source": "a calculated one from the Alexandria database", "space_group": "Cmcm", "cell": {"a": 4.174, "b": 19.507, "c": 7.405}, "sites": [["La", "4c", 0, 0.0602, 0.25], ["La", "4c", 0, 0.8513, 0.25], ["Pt", "4c", 0, 0.2273, 0.25], ["Pt", "8f", 0, 0.4328, 0.0404], ["Ga", "8f", 0, 0.3052, 0.5567]]}}, "values": {"formation_energy_eV_per_atom": -1.138, "energy_above_hull_meV_per_atom": 0, "cohesive_energy_eV_per_atom": 5.51, "band_gap_eV": 0.0, "states_at_fermi_level_per_eV_per_atom": 0.44, "unenhanced_sommerfeld_coefficient_mJ_per_K2_per_mol_of_atoms": 1.03, "density_g_per_cm3": 11.19, "volume_Å3_per_atom": 21.25, "magnetic_order": "none", "formation_energy_with_spin_orbit_eV_per_atom": -1.109, "band_gap_with_spin_orbit_eV": 0.0, "states_at_fermi_level_with_spin_orbit_per_eV_per_atom": 0.43, "dimensions_of_bonding": 3, "is_polar": false, "nearest_neighbours_Å": {"Pt–Ga": 2.58, "La–Pt": 2.96}, "neighbours": {"La1": "9 Pt (4 at 2.96, 1 at 3.21 and 4 at 3.63 Å), 4 Ga at 3.63 Å and 5 La (1 at 4.02, 2 at 4.07 and 2 at 4.14 Å)", "La2": "6 Pt (4 at 3.03 and 2 at 3.19 Å), 6 Ga (4 at 3.23 and 2 at 3.35 Å) and 5 La (1 at 4.02, 2 at 4.07 and 2 at 4.14 Å) [2 more Pt at 4.04 Å]", "Pt1": "6 Ga (4 at 2.60 and 2 at 2.70 Å) and 3 La (2 at 3.19 and 1 at 3.21 Å)", "Pt2": "1 Ga at 2.58 Å, 2 Pt at 2.67 and 3.22 Å and 6 La (2 at 2.96, 2 at 3.03 and 2 at 3.63 Å)", "Ga": "4 Pt (1 at 2.58, 2 at 2.60 and 1 at 2.70 Å), 3 Ga (1 at 2.89 and 2 at 3.03 Å) and 3 La (2 at 3.23 and 1 at 3.35 Å)"}, "lowest_mixture_of_other_formulas": [{"formula": "La3Pt4Ga4", "space_group": "Immm", "share_of_atoms": 0.524, "formation_energy_eV_per_atom": -1.119, "structure_is_by_analogy": true}, {"formula": "LaPt2Ga", "space_group": "Pnma", "share_of_atoms": 0.381, "formation_energy_eV_per_atom": -1.121, "structure_is_from": "Alexandria"}, {"formula": "LaPt", "space_group": "Cmcm", "share_of_atoms": 0.095, "formation_energy_eV_per_atom": -1.273, "structure_is_from": "the Materials Project"}], "energy_above_that_mixture_meV_per_atom": -4}, "notes_on_the_results": {"notes": ["The relaxed crystal is itself among the listed phases, one from Alexandria.", "No lower state came from starting with parallel or opposed spins."]}, "run_times": {"relaxation_and_ground_state": ["The learned potential PET-MAD, first guess at the structure, which DFT may not use (14 atoms): 13 s on 4 vCPUs (AMD EPYC).", "Our DFT code, r²SCAN single point, 3 runs (14 atoms): from 15 s (135 k-points, light settings) to 21 s (36 k-points, spin-polarised) on 4 vCPUs (AMD EPYC), summing to 52 s.", "Our DFT code, r²SCAN single point, 9 runs: from 9 s (14 atoms, 135 k-points, spin-polarised, light settings) to 27 s (28 atoms, 60 k-points, spin-polarised, light settings) on 16 vCPUs (AMD EPYC), summing to 2.4 min.", "Our DFT code, r²SCAN relaxation, 2 runs (14 atoms): 23 s (160 k-points, 7 steps) and 24 s (320 k-points, 5 steps) on 16 vCPUs (AMD EPYC).", "Our DFT code, r²SCAN single point with band energies (14 atoms, 144 k-points, bands at 152 k-points): 19 s on 16 vCPUs (AMD EPYC).", "Our DFT code, r²SCAN single point with density of states (14 atoms, 80 k-points, 640-point k-mesh for the density of states): 22 s on 16 vCPUs (AMD EPYC).", "Our DFT code, r²SCAN+SOC single point with density of states (14 atoms, 80 k-points, 640-point k-mesh for the density of states): 55 s on 16 vCPUs (AMD EPYC).", "Together these used 81 vCPU-minutes."]}}